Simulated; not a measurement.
{"formula": "Hf3Zr3CoAs2", "space_group": "P-62m", "property": "optical response and colour of a metal", "method": {"name": "r²SCAN", "program": "dft", "known_error": "In our tests on 21 metals, its reflectance near 633 nm missed the measured one by 4 percentage points in the median, but by 19 to 28 in copper, TiN and AuAl₂, and in an earlier test by 38 in VN."}, "notes": ["The spectrum is that of independent particles, without local fields or spin–orbit coupling. The free electrons' damping isn't calculated, but taken as 0.1 eV. The transitions between bands are smeared by 0.1 eV, and their lifetimes, which would smooth peaks and dips, are left out.", "A reflectance is a flat surface's at normal incidence, and the colour is that of its mirror reflection in daylight. They and ε are means over polarisations. The film is free-standing and has that mean ε, and the sunlight is AM1.5G. The sphere is far smaller than the wavelength, and a value for a range is a mean over photon energy.", "The lowest plasmon is taken as the first energy at which ε₁ rises through zero with an ε₂ under 2, or under 5 if that zero is sharp. The strongest peak of energy loss can lie far higher. Over 8 eV ε₁ often grazes zero, so the plasmon can be many eV wide, and another zero could have counted. Its energy hasn't been tested against measurement."], "values": {"unscreened_plasma_energy_of_free_electrons_eV": 3.35, "least_unscreened_plasma_energy_over_polarisations_eV": 1.97, "polarisation_of_plasmon_and_onset": "along c", "lowest_plasmon_eV": 18.63, "interband_onset_eV": null, "reflectance_percent": {"450 nm": 48, "550 nm": 51, "633 nm": 55, "650 nm": 56}, "permittivity_at_633_nm": {"ε1": -0.22, "ε2": 21}, "interband_ε2": {"0.5 eV": 54, "0.75 eV": 34, "1 eV": 24, "1.25 eV": 28, "1.5 eV": 30, "2 eV": 20, "3 eV": 14, "5 eV": 11}, "plasmonic_quality_−ε1/ε2_at_633_nm": 0.01, "colour_CIELAB": {"L*": 77, "a*": 0, "b*": 2, "C*": 2}, "sunlight_absorbed_by_an_opaque_piece_percent": 45, "daylight_through_a_10_nm_film_percent": 23, "width_of_hyperbolic_range_eV": 0.0, "absorption_of_a_small_sphere_in_water_um2_per_um3": {"400 to 700 nm": 14, "700 to 1350 nm": 4.2}, "mean_interband_ε2_from_800_to_2500_nm": 31}, "structure": {"cell": {"a": 7.469, "c": 3.542}, "sites": [["Hf", "3f", 0.2442, 0, 0], ["Zr", "3g", 0.5884, 0, 0.5], ["Co", "1b", 0, 0, 0.5], ["As", "2c", "1/3", "2/3", 0]], "relaxed_in": "r²SCAN", "starting_structure": "a calculated one from the Open Quantum Materials Database"}, "ground_state": {"method": "r²SCAN", "program": "dft", "energy_above_hull_meV_per_atom": 0, "magnetic_order": "none"}, "notes_on_the_results": {"notes": ["The free electrons' plasma energy is 3.35 eV (2.0 across c and 5.1 along c). The plasmon is given for light polarised along c, where the crystal conducts best. That polarisation's ε₁ first rises through zero at 1.07 eV, but with an ε₂ of 25 that is too damped to count as a plasmon. The lowest zero that is sharp, or has little loss, is the plasmon at 18.63 eV.", "Up to 8 eV, the mean ε₂ of the transitions between bands has a local peak of 30 at 1.5 eV. For light polarised along c, the ε₂ of the transitions between bands is already over 1 at 0.3 eV, the lowest energy that is looked at, so no onset is given. A clear window, in which it stays under 1 just above the plasmon, is looked for only where the plasmon lies under 5 eV.", "At 633 nm, by axis, ε is 2.5 + 21i across c and −5.7 + 21i along c. Depending on the polarisation, it reflects 52% across c and 60% along c, a contrast of 8 points.", "The absorption of a small sphere of it in water has no strong, clear peak between 0.5 and 5 eV, but rises to 43 μm² per μm³ by 5 eV. The sphere's plasmon needs ε₁ near −3.5 and a small ε₂.", "From 1.58 eV to 2.79 eV, ε₁ is negative for one polarisation and positive for another, and that is the widest of several such stretches. But to count as hyperbolic it has to be larger in size than ε₂ in both, and no such range is 0.05 eV wide. Within that stretch it comes nearest at 2.36 eV, where ε is 5.9 + 19i across c and −5.8 + 19i along c."]}, "run_times": {"this_property": ["r²SCAN single point with independent-particle optics (9 atoms, 432 k-points, 168 bands, k·p interpolation between the k-points): 2.6 min on 4 vCPUs (AMD EPYC)."]}}